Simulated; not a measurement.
{"material": "Ca(001) on TiN(110) (rock salt structure)", "family": "metal films on conducting carbides and nitrides", "design": {"metal": "Ca(001)", "substrate": "TiN(110)"}, "interface": "Ca(001) on TiN(110) (rock salt structure)", "metal_structure": "fcc", "model": "A clean film on a clean face, at 0 K. It is strained to a common cell with at least six of its atoms to a layer, and never to a smaller one or a multiple of that, even where the two lattices match, so it usually meets the face at many different sites. The work of adhesion is the work to part them, or twice the metal's surface energy if that is less. The contact angle follows from it by the Young–Dupré equation.", "method": "r²SCAN+rVV10 with PAW at 450 eV, in the DFT code. The learned potential PET-MAD searched for the face's reconstruction and the film's placing, and DFT relaxed the lowest that it found, with the ceramic's lower half held and the film's outer layers rigid. There is no dipole correction. Each material's crystal and surface energy, and an insulator's band edges, were calculated once beforehand, and aren't among this design's timed runs.", "check_against_measurements": {"summary": "The work of adhesion was compared with published wetting, mostly read at second hand (Samsonov 1980, Xiao 1996, Nicholas 1998, Frage 2002, and others). Nearly all is of liquid drops, whose works were divided by 0.78, the median ratio of the liquids' measured tensions to the calculated surface energies. Only six pairs on these crystals were scored, too few for a verdict. Changes between Ag, Cu, Co and Ni on TiN were 0.89 J/m² off, against 1.68 for predicting none. The one change of substrate was 2.7 J/m² off, against a single doubtful angle for Co on ZrN, so the least change is supported only for a change of metal. On TiN and TiC, Ag, Cu, Co and Sn came out 0.5 to 1.2 J/m² too high. Pairs that reacted in the laboratory or were disputed were left out, though some are allowed here, such as Co on TiC. The angle was not scored, and the height is unchecked. Those six are all on the rock salt structure. Two that were found later, Cu on Mo₂C and Ag on Ti₂SnC, were missed by 0.1 and 0.2 J/m². The second was calculated to wet fully, so its value is just twice silver's surface energy. The other structures are unchecked, as are films of Sb, Bi and compounds.", "properties": {"work of adhesion": {"bar": "missed, with an error in a change of 1.30 J/m² where at most 0.45 was allowed, on 4 independent changes where 8 were needed", "least_change_taken_as_resolved": "1.5 J/m²"}}}, "known_limit": "The work to part is the strained film's, while the metal's surface energy is the unstrained one. The contact angle, the cap on the work of adhesion and any interface energy therefore mix the two, and may be biased where the strain changes the film's area by over 5%, as it does in this cell. The size of that bias wasn't calculated.", "caution": "Some of these results are doubtful; see the notes after them.", "work_of_adhesion_J_per_m2": 1.1, "work_to_part_J_per_m2": 2.51, "work_to_part_before_sides_relax_J_per_m2": 3.26, "work_to_part_by_PET_MAD_J_per_m2": 2.47, "given_back_as_sides_relax_J_per_m2": {"film": 0.66, "ceramic": 0.09}, "contact_angle_degrees": 0, "metal_surface_energy_J_per_m2": 0.55, "ceramic_surface_energy_mean_of_both_faces_J_per_m2": 3.23, "first_layer_above_highest_ceramic_atom_angstrom": 1.88, "first_layer_to_nearest_ceramic_atom": {"Ca–Ti": {"least_angstrom": 3.16, "mean_angstrom": 3.22, "film_atoms": 8, "film_atoms_near_the_least": 8, "near_means_within_angstrom": 0.35}, "Ca–N": {"least_angstrom": 2.28, "mean_angstrom": 2.33, "film_atoms": 8, "film_atoms_near_the_least": 8, "near_means_within_angstrom": 0.35}}, "in_the_top_angstrom_of_a_cell_of_the_bare_face": "1 N and 1 Ti", "area_angstrom2": 113.6, "film_principal_strains": [-0.0107, -0.0673], "angle_as_laid_between_film_shortest_in_plane_bond_and_face_shortest_repeat_degrees": 8.0, "k_mesh": [5, 1, 1], "structure_relaxed_by_PET_MAD": {"cell_angstrom": [[2.988, 4.225, 0.0], [-17.926, 12.675, 0.0], [0.0, 0.0, 29.507]], "elements": ["Ti", "Ti", "Ti", "Ti", "Ti", "Ti", "Ti", "Ti", "Ti", "N", "N", "N", "N", "N", "N", "N", "N", "N", "Ti", "Ti", "Ti", "Ti", "Ti", "Ti", "Ti", "Ti", "Ti", "N", "N", "N", "N", "N", "N", "N", "N", "N", "Ti", "Ti", "Ti", "Ti", "Ti", "Ti", "Ti", "Ti", "Ti", "N", "N", "N", "N", "N", "N", "N", "N", "N", "Ti", "Ti", "Ti", "Ti", "Ti", "Ti", "Ti", "Ti", "Ti", "N", "N", "N", "N", "N", "N", "N", "N", "N", "Ti", "Ti", "Ti", "Ti", "Ti", "Ti", "Ti", "Ti", "Ti", "N", "N", "N", "N", "N", "N", "N", "N", "N", "Ti", "Ti", "Ti", "Ti", "Ti", "Ti", "Ti", "Ti", "Ti", "N", "N", "N", "N", "N", "N", "N", "N", "N", "Ca", "Ca", "Ca", "Ca", "Ca", "Ca", "Ca", "Ca", "Ca", "Ca", "Ca", "Ca", "Ca", "Ca", "Ca", "Ca", "Ca", "Ca", "Ca", "Ca", "Ca", "Ca", "Ca", "Ca", "Ca", "Ca", "Ca", "Ca", "Ca", "Ca", "Ca", "Ca"], "positions_angstrom": [[-13.444, 14.787, 5.639], [-10.457, 10.562, 5.639], [-13.444, 10.562, 5.639], [-7.469, 10.562, 5.639], [-4.482, 6.337, 5.639], [-7.469, 6.337, 5.639], [-1.494, 6.337, 5.639], [-16.432, 14.787, 5.639], [-1.494, 2.112, 5.639], [-13.445, 12.676, 5.5], [-10.457, 8.451, 5.5], [-10.457, 12.676, 5.5], [-7.469, 8.451, 5.5], [-4.482, 4.226, 5.5], [-4.482, 8.451, 5.5], [-1.494, 4.226, 5.5], [-16.432, 12.676, 5.5], [1.494, 4.226, 5.5], [-14.939, 12.675, 6.86], [-8.964, 12.675, 6.86], [-11.951, 12.675, 6.86], [-8.964, 8.45, 6.86], [-2.988, 8.45, 6.86], [-5.976, 8.45, 6.86], [-2.988, 4.225, 6.86], [2.987, 4.225, 6.86], [-0.001, 4.225, 6.86], [-14.938, 14.788, 6.949], [-11.951, 10.563, 6.949], [-11.951, 14.788, 6.949], [-8.963, 10.563, 6.949], [-5.975, 6.338, 6.949], [-5.975, 10.563, 6.949], [-2.988, 6.338, 6.949], [-0.0, 2.112, 6.949], [-0.0, 6.338, 6.949], [-13.444, 14.788, 8.447], [-10.457, 10.563, 8.447], [-13.444, 10.563, 8.447], [-7.469, 10.563, 8.447], [-4.482, 6.338, 8.447], [-7.469, 6.338, 8.447], [-1.494, 6.338, 8.447], [1.494, 2.113, 8.447], [-1.494, 2.113, 8.447], [-13.444, 12.675, 8.447], [-10.457, 8.45, 8.447], [-10.457, 12.675, 8.447], [-7.469, 8.45, 8.447], [-4.482, 4.225, 8.447], [-4.482, 8.45, 8.447], [-1.494, 4.225, 8.447], [-16.432, 12.675, 8.447], [1.494, 4.225, 8.447], [-14.942, 12.68, 9.96], [-11.948, 8.448, 9.965], [-11.949, 12.675, 9.961], [-8.963, 8.451, 9.962], [-5.978, 4.225, 9.93], [-5.977, 8.456, 9.947], [-2.992, 4.22, 9.949], [-0.007, 0.005, 9.961], [-0.006, 4.226, 9.961], [-14.943, 14.794, 9.966], [-11.944, 10.561, 9.968], [-14.937, 10.565, 9.966], [-8.958, 10.56, 9.967], [-5.982, 6.34, 9.93], [-8.968, 6.338, 9.951], [-2.982, 6.335, 9.93], [-0.006, 2.118, 9.966], [-2.983, 2.113, 9.951], [-13.451, 14.802, 11.529], [-10.446, 10.547, 11.541], [-13.444, 10.559, 11.532], [-7.463, 10.547, 11.537], [-4.486, 6.334, 11.474], [-7.485, 6.328, 11.494], [-1.487, 6.343, 11.493], [1.474, 2.135, 11.536], [-1.51, 2.128, 11.534], [-13.444, 12.679, 11.453], [-10.44, 8.436, 11.464], [-10.448, 12.665, 11.459], [-7.448, 8.442, 11.454], [-4.492, 4.225, 11.421], [-4.475, 8.442, 11.421], [-1.518, 4.228, 11.452], [-16.442, 12.69, 11.454], [1.474, 4.239, 11.46], [-14.944, 12.698, 12.821], [-8.946, 12.648, 12.837], [-11.946, 12.668, 12.826], [-8.928, 8.408, 12.843], [-2.989, 8.446, 12.756], [-5.942, 8.416, 12.807], [-3.024, 4.25, 12.808], [-14.96, 16.936, 12.83], [-0.041, 4.264, 12.842], [-14.955, 14.803, 12.991], [-11.939, 10.552, 12.997], [-14.94, 10.568, 12.986], [-8.932, 10.543, 13.008], [-5.953, 6.329, 12.875], [-8.913, 6.323, 12.984], [-3.015, 6.335, 12.874], [-0.036, 2.128, 13.004], [-3.043, 2.118, 12.985], [-7.293, 10.458, 14.895], [-3.962, 10.475, 14.93], [-13.443, 10.542, 14.827], [-7.423, 14.697, 14.863], [-16.478, 14.881, 14.864], [-13.452, 14.859, 14.819], [-19.94, 19.059, 14.93], [-16.607, 19.087, 14.898], [-5.652, 11.941, 18.236], [-4.875, 8.128, 18.134], [-10.077, 14.909, 18.487], [-9.361, 11.385, 18.37], [-14.514, 17.803, 18.287], [-13.766, 14.214, 18.418], [-19.025, 21.23, 18.168], [-18.251, 17.361, 18.203], [-7.082, 9.604, 21.233], [-3.347, 10.132, 21.233], [-11.563, 12.773, 21.233], [-7.829, 13.301, 21.233], [-16.045, 15.942, 21.233], [-12.31, 16.47, 21.233], [-20.526, 19.111, 21.233], [-16.792, 19.639, 21.233], [-5.588, 11.717, 24.007], [-4.841, 8.02, 24.007], [-10.07, 14.886, 24.007], [-9.323, 11.189, 24.007], [-14.551, 18.054, 24.007], [-13.804, 14.357, 24.007], [-19.032, 21.223, 24.007], [-18.285, 17.526, 24.007]]}, "structure_relaxed_by_DFT": {"cell_angstrom": [[2.988, 4.225, 0.0], [-17.926, 12.675, 0.0], [0.0, 0.0, 29.507]], "elements": ["Ti", "Ti", "Ti", "Ti", "Ti", "Ti", "Ti", "Ti", "Ti", "N", "N", "N", "N", "N", "N", "N", "N", "N", "Ti", "Ti", "Ti", "Ti", "Ti", "Ti", "Ti", "Ti", "Ti", "N", "N", "N", "N", "N", "N", "N", "N", "N", "Ti", "Ti", "Ti", "Ti", "Ti", "Ti", "Ti", "Ti", "Ti", "N", "N", "N", "N", "N", "N", "N", "N", "N", "Ti", "Ti", "Ti", "Ti", "Ti", "Ti", "Ti", "Ti", "Ti", "N", "N", "N", "N", "N", "N", "N", "N", "N", "Ti", "Ti", "Ti", "Ti", "Ti", "Ti", "Ti", "Ti", "Ti", "N", "N", "N", "N", "N", "N", "N", "N", "N", "Ti", "Ti", "Ti", "Ti", "Ti", "Ti", "Ti", "Ti", "Ti", "N", "N", "N", "N", "N", "N", "N", "N", "N", "Ca", "Ca", "Ca", "Ca", "Ca", "Ca", "Ca", "Ca", "Ca", "Ca", "Ca", "Ca", "Ca", "Ca", "Ca", "Ca", "Ca", "Ca", "Ca", "Ca", "Ca", "Ca", "Ca", "Ca", "Ca", "Ca", "Ca", "Ca", "Ca", "Ca", "Ca", "Ca"], "positions_angstrom": [[-13.444, 14.787, 5.639], [-10.457, 10.562, 5.639], [-13.444, 10.562, 5.639], [-7.469, 10.562, 5.639], [-4.482, 6.337, 5.639], [-7.469, 6.337, 5.639], [-1.494, 6.337, 5.639], [-16.432, 14.787, 5.639], [-1.494, 2.112, 5.639], [-13.445, 12.676, 5.5], [-10.457, 8.451, 5.5], [-10.457, 12.676, 5.5], [-7.469, 8.451, 5.5], [-4.482, 4.226, 5.5], [-4.482, 8.451, 5.5], [-1.494, 4.226, 5.5], [-16.432, 12.676, 5.5], [1.494, 4.226, 5.5], [-14.939, 12.675, 6.86], [-8.964, 12.675, 6.86], [-11.951, 12.675, 6.86], [-8.964, 8.45, 6.86], [-2.988, 8.45, 6.86], [-5.976, 8.45, 6.86], [-2.988, 4.225, 6.86], [2.987, 4.225, 6.86], [-0.001, 4.225, 6.86], [-14.938, 14.788, 6.949], [-11.951, 10.563, 6.949], [-11.951, 14.788, 6.949], [-8.963, 10.563, 6.949], [-5.975, 6.338, 6.949], [-5.975, 10.563, 6.949], [-2.988, 6.338, 6.949], [-0.0, 2.112, 6.949], [-0.0, 6.338, 6.949], [-13.444, 14.788, 8.447], [-10.457, 10.563, 8.447], [-13.444, 10.563, 8.447], [-7.469, 10.563, 8.447], [-4.482, 6.338, 8.447], [-7.469, 6.338, 8.447], [-1.494, 6.338, 8.447], [1.494, 2.113, 8.447], [-1.494, 2.113, 8.447], [-13.444, 12.675, 8.447], [-10.457, 8.45, 8.447], [-10.457, 12.675, 8.447], [-7.469, 8.45, 8.447], [-4.482, 4.225, 8.447], [-4.482, 8.45, 8.447], [-1.494, 4.225, 8.447], [-16.432, 12.675, 8.447], [1.494, 4.225, 8.447], [-14.94, 12.679, 9.98], [-11.946, 8.447, 9.983], [-11.948, 12.675, 9.98], [-8.96, 8.449, 9.98], [-5.976, 4.224, 9.952], [-5.975, 8.452, 9.962], [-2.99, 4.222, 9.962], [-0.005, 0.005, 9.982], [-0.005, 4.226, 9.978], [-14.945, 14.795, 9.961], [-11.943, 10.56, 9.962], [-14.937, 10.565, 9.96], [-8.955, 10.558, 9.962], [-5.977, 6.338, 9.929], [-8.962, 6.337, 9.945], [-2.987, 6.335, 9.929], [-0.008, 2.118, 9.96], [-2.99, 2.112, 9.944], [-13.448, 14.804, 11.508], [-10.443, 10.544, 11.52], [-13.438, 10.559, 11.51], [-7.454, 10.547, 11.512], [-4.484, 6.334, 11.474], [-7.469, 6.333, 11.482], [-1.499, 6.336, 11.481], [1.478, 2.137, 11.518], [-1.512, 2.126, 11.51], [-13.443, 12.68, 11.451], [-10.437, 8.436, 11.462], [-10.445, 12.666, 11.457], [-7.451, 8.442, 11.446], [-4.489, 4.224, 11.414], [-4.477, 8.444, 11.415], [-1.515, 4.23, 11.444], [-16.443, 12.693, 11.455], [1.472, 4.241, 11.459], [-14.943, 12.702, 12.807], [-8.936, 12.641, 12.821], [-11.943, 12.668, 12.81], [-8.912, 8.409, 12.824], [-2.989, 8.443, 12.749], [-5.933, 8.432, 12.784], [-3.034, 4.231, 12.784], [-14.965, 16.944, 12.816], [-0.054, 4.263, 12.822], [-14.957, 14.807, 12.989], [-11.932, 10.554, 12.993], [-14.938, 10.57, 12.982], [-8.919, 10.544, 13.004], [-5.954, 6.327, 12.876], [-8.905, 6.32, 12.967], [-3.012, 6.34, 12.876], [-0.044, 2.134, 13.001], [-3.049, 2.125, 12.968], [-7.236, 10.482, 14.882], [-3.774, 10.519, 15.003], [-13.438, 10.542, 14.798], [-7.407, 14.697, 14.839], [-16.494, 14.897, 14.847], [-13.455, 14.875, 14.795], [-20.11, 19.008, 14.997], [-16.661, 19.067, 14.885], [-5.653, 12.012, 18.056], [-4.883, 8.166, 17.972], [-10.058, 14.917, 18.373], [-9.345, 11.427, 18.226], [-14.514, 17.732, 18.102], [-13.784, 14.164, 18.293], [-19.017, 21.223, 17.987], [-18.229, 17.28, 18.002], [-7.081, 9.6, 21.077], [-3.347, 10.128, 21.077], [-11.563, 12.769, 21.077], [-7.828, 13.297, 21.077], [-16.044, 15.938, 21.077], [-12.31, 16.466, 21.077], [-20.526, 19.107, 21.077], [-16.791, 19.635, 21.077], [-5.587, 11.713, 23.851], [-4.84, 8.016, 23.851], [-10.069, 14.882, 23.851], [-9.322, 11.185, 23.851], [-14.55, 18.051, 23.851], [-13.803, 14.354, 23.851], [-19.032, 21.22, 23.851], [-18.285, 17.522, 23.851]]}, "work_of_adhesion_is_capped": "The calculated work to part is larger than the metal's own work of cohesion, so the work of adhesion is the latter. The work to part is the interface's, and a margin of under about 0.1 J/m² doesn't settle which would break first.", "notes_on_the_results": {"warnings": ["The first layer's atoms have moved sideways against one another by 1.4 Å in rms, so that layer has turned or rearranged under the rest of the film, and the results are for that structure. In PET-MAD this placing takes 2.47 J/m² to part, against a median of 2.46 for all 16."]}, "run_times": ["search of a film's placings with PET-MAD (140 atoms): 158 s on 16 vCPUs (AMD EPYC).", "r²SCAN+rVV10 relaxation of a slab, 6 runs (32 to 140 atoms): 53 to 838 s each on 16 vCPUs (AMD EPYC, Intel Xeon)."]}